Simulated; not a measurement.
{"formula": "RbAc2PaS6", "space_group": "R3", "property": "Bader charges", "method": {"name": "r²SCAN+rVV10, with Bader's analysis of the density", "program": "our DFT code", "known_error": "In our tests on over 100 crystals, our DFT code's and VASP's mean charges of an element differed by 0.01 e in the median, and by about 0.3 e at most, in perchlorates, where our DFT code's match a calculation with all the electrons."}, "notes": ["A Bader charge is not an oxidation state: in a salt it's usually smaller, and in an alloy it also counts how the atoms share the space.", "Our own script averages the atoms' charges, and gives any maximum of the density on a bond between two like atoms of a non-metal or metalloid to those atoms.", "The values leave out spin–orbit coupling.", "The remaining notes are on the crystal's structure and ground state.", "Few compounds of Pa have been made, so a missing competing phase is likelier than usual.", "The gap in r²SCAN+rVV10 is typically 20 to 30% too narrow, by our tests.", "With spin–orbit coupling a gap in r²SCAN+rVV10 is usually too narrow, so it needn't be nearer the real one than the gap without."], "values": {"mean_charges_e": {"Rb": 0.82, "Ac": 2.11, "Pa": 2.38, "S": -1.23}, "mean_basin_volumes_Å3": {"Rb": 27.9, "Ac": 26.2, "Pa": 19.1, "S": 35.8}}, "structure": {"cell": {"a": 7.492, "c": 19.459}, "sites": [["Rb", "3a", 0, 0, 0], ["Ac", "3a", 0, 0, 0.2158], ["Ac", "3a", 0, 0, 0.7349], ["Pa", "3a", 0, 0, 0.5305], ["S", "9b", 0.041, 0.3481, 0.1269], ["S", "9b", 0.0914, 0.7119, 0.2861]], "relaxed_in": "r²SCAN+rVV10", "starting_structure": "a calculated one from the Alexandria database"}, "ground_state": {"method": "r²SCAN+rVV10", "program": "our DFT code", "energy_above_hull_meV_per_atom": 84, "magnetic_order": "none"}, "run_times": {"this_property": ["Our DFT code, r²SCAN+rVV10 single point with Bader charges (10 atoms, 5×5×5 k-mesh): 42 s on 4 vCPUs (AMD EPYC)."]}}